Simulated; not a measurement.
{"formula": "Cu3TaSe3S", "space_group": "R3m", "property": "vacancy", "of": {"defect": "S vacancy", "charge": 0}, "method": {"name": "r²SCAN supercell, relaxed in a fixed cell", "program": "dft", "known_error": "In 25 pure metals the vacancy's energy was 0.3 eV from the measured one on average and up to 1.1 eV off, and five vacancies other than O's in compounds with a gap were 0.2 to 1.1 eV too low; no alloy or metallic compound was checked, and of magnetic compounds only two oxides, whose O vacancies were 0.3 and 0.9 eV too high."}, "notes": ["It is in a supercell of 64 atoms that repeats every 11.2 Å.", "In the compound the chemical potential of S is at most its element's, and wherever it is lower, the vacancy costs less by as much.", "Only the neutral defect was calculated, though in a crystal with a gap a charged one may cost less.", "The values leave out spin–orbit coupling.", "The remaining notes are on the crystal's structure and ground state.", "r²SCAN puts Cu's and Ag's filled d levels too high, so such a compound's gap is typically 0.6 to 1.1 eV too narrow, and can close."], "values": {"formation_energy_with_its_atom_put_in_its_element_eV": 4.14, "the_same_with_no_atom_moved_eV": 4.45, "element_as": "orthorhombic S₈ (space group Fddd)", "change_of_net_moment_muB": 0.0}, "structure": {"cell": {"a": 7.89, "c": 9.894}, "sites": [["Cu", "9b", 0.1637, 0.8363, 0], ["Ta", "3a", 0, 0, 0.1703], ["Se", "9b", 0.1689, 0.8311, 0.25], ["S", "3a", 0, 0, 0.9368]], "relaxed_in": "r²SCAN", "starting_structure": "a calculated one from the Materials Project"}, "ground_state": {"method": "r²SCAN", "program": "dft", "energy_above_hull_meV_per_atom": 0, "magnetic_order": "none"}, "notes_on_the_results": {"notes": ["Relaxing moves the nearest atoms: 1 Ta by 0.13 Å outwards; 3 Cu by 0.74 Å inwards. The distances that shorten by 0.4 Å or more, to under 3.6 Å, are 3 Cu–Cu from 3.88 to 2.68 Å.", "The crystal's gap in r²SCAN is 1.82 eV, and the vacancy leaves 4.0 empty states in it, about 1.5 eV above the valence band. Its filled levels lie in the valence band or near it, so any electrons that it frees lie that low, which doesn't rule out a deep donor.", "A learned potential (PET-OMat) gave DFT its first guess, and found no other low minimum by pushing the atoms around this vacancy. From the undistorted crystal, DFT reached the same energy."]}, "run_times": {"this_property": ["The learned potential PET-OMat, relaxations of a supercell with a vacancy (63 atoms, 1 defect position): 38 s on 16 vCPUs (AMD EPYC).", "r²SCAN relaxation in a fixed cell, 3 runs (4 k-points): from 19 s (63 atoms, 5 steps) to 29 s (63 atoms, 9 steps) on 16 vCPUs (AMD EPYC), summing to 73 s.", "r²SCAN single point, 5 runs (63 atoms): from 22 s (4 k-points, spin-polarised) to 61 s (3×3×3 k-mesh) on 16 vCPUs (AMD EPYC), summing to 2.8 min.", "r²SCAN single point, 2 runs: 17 s (8 atoms, 6×6×6 k-mesh) and 27 s (63 atoms, 4 k-points) on 4 vCPUs (AMD EPYC).", "Together these used 77 vCPU-minutes.", "Its runs, timed or not, include those on the perfect crystal, but not any shared ones behind its element's energy."]}}